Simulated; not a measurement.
{"subject": "Diffusion of one Co adatom on two layers of pseudomorphic Rh on Ir(111)", "series": ["Adatoms on two layers of pseudomorphic Rh on Ir(111), in which the adatom changes", "Co adatoms on Ir(111), with a pseudomorphic cap beneath them, in which the cap changes"], "substrate": "The cell has Ir₄₈Rh₃₂ and one adatom, in 10.83 × 10.83 Å at 60°, and is 24.4 Å high. It was cut from the fcc crystal (a = 3.830 Å in PBEsol), with close-packed rows along x, and its lowest 32 atoms are held. The added element's arrangement is a chosen model, begun on the sites that continue the metal's own stacking, and wasn't compared with others, such as mixed, clustered or misfitted ones. The clean slab was relaxed in each semilocal method, also from one random shake, which found nothing lower by over 0.02 eV. No other reconstruction was tried, whatever the real face does.", "method": {"PBEsol": "Plane-wave PAW in the DFT code, with a cutoff of 420 eV (the middle of a smooth one), 3 × 3 k-points centred on Γ, Gaussian smearing of 0.15 eV extrapolated to zero, and a dipole correction. Spin is collinear, with a free moment. Each site and saddle is converged to 0.03 eV/Å on DFT's own forces, and each saddle's DFT curvature along its path is negative or nearly zero, unless a doubt says otherwise. Forces had an SCF tolerance of 1e-6 eV an atom, which is looser than the default. Each energy had the default, and the program's search for lower electronic states. In a magnetic slab that search keeps the order of the slab's moments.", "r²SCAN+rVV10": "Converged in the same way at its own lattice constant (+0.1%), with a cutoff of 570 eV. Its points began at PBEsol's, and it had no search of its own for other sites or paths.", "RPBE": "Converged in the same way at its own lattice constant (+1.5%), with a cutoff of 420 eV. Its points began at PBEsol's, and it had no search of its own for other sites or paths.", "search": "The learned potential PET-OMat-S v1.0.0, corrected to this case's 12 PBEsol points, proposed the structures. From 6 unlike places it found 2 sites and traced 2 paths between sites, and 4 exchanges with one surface atom, of which DFT followed the lowest if it came within about 0.6 eV of the hops. Every energy here is DFT's, but which sites a saddle joins, and the stability of each point in other directions, rest on that corrected potential. An exchange that DFT didn't follow can still end far below the adatom's lowest site.", "left_out": "The energies have no zero-point or thermal part, and no spin–orbit coupling. The cell is neutral, and the surface has no defects but those named."}, "known_errors": ["No measurement on a strained, capped, alloyed or partly covered metal was compared. Against 87 measured barriers on flat faces, mostly of metals, r²SCAN+rVV10's median error is 26% (0.08 eV), more often too high than too low, which misses our mark of 20%. Between cases that share an adatom or a substrate and differ by over 0.1 eV, it has the right order in 169 of 186 pairs, with a mean error of 47% of the mean difference. The measurements have errors too, and those of different laboratories sometimes differ severalfold. On the 67 that all three have, the median errors are 25% in r²SCAN+rVV10, 26% in PBEsol and 19% in RPBE.", "Against 26 measured adsorption energies of metal atoms, nearly all on metals, r²SCAN+rVV10's median error is 26% (0.53 eV; always guessing the measured median gives 15%), and it binds too strongly in 21. That misses our mark of 10%.", "A harder search from other starts, begun on another potential, was made for 24 random cases of this sort. It changed none of 31 barriers by over 0.03 eV, and 2 more had a value in only one of the searches. Rearranged structures are only met by chance, and it met one over 0.1 eV below the usual search's lowest in 1 of those cases. In one its lowest site was 1.6 eV (20%) higher.", "In 15 random cases on flat metals, two more layers with a finer k-mesh and more vacuum changed barriers by a mean of 0.01 eV (2% of their mean size) and at most 0.03 eV, and adsorption energies by a mean of 0.04 eV (1% or less of their mean size) and at most 0.14 eV. In 1 case the larger cell gave no barrier. In one more the two cells' lowest sites were unlike structures, 2.8 eV apart.", "In 11 random cases on flat metals, a wider cell changed barriers by a mean of 0.01 eV (3% of their mean size) and at most 0.07 eV, and adsorption energies by a mean of 0.04 eV (1% of their mean size) and at most 0.11 eV. In one more the two cells' lowest sites were unlike structures, 1.1 eV apart."], "meanings": "An adsorption energy is from the clean slab and the free atom, and is negative where the atom binds. A barrier for hopping is the highest saddle on the lowest route that was found from the adatom's lowest site to a copy of it, less that site's energy. A structure counts as rearranged, and not as a site, if an atom of the slab has left its place, or if the adatom lies over 2 Å below where it would touch the slab from above (by covalent radii).", "doubts": ["Some of these results are doubtful; see the notes after them."], "energies_eV": {"barrier for hopping, in the easiest direction": {"PBEsol": 0.288, "r²SCAN+rVV10": 0.181, "RPBE": 0.223}, "adsorption energy": {"PBEsol": -4.647, "r²SCAN+rVV10": -3.973, "RPBE": -3.392}}, "agreement_between_methods": ["The barrier for hopping spans 0.107 eV among these 3 methods, or 46% of their mean size.", "The adsorption energy spans 1.255 eV among these 3 methods, or 31% of their mean size.", "They agree on the sign of each energy that more than one of them gives."], "rates_per_second": {"about": "At 25, 100, 250 and 400 °C, for crossing one copy of that saddle from the site that its barrier counts from, by transition-state theory with no tunnelling or recrossing. Every method takes PBEsol's prefactors, which treat the adatom alone, on a held slab, as a quantum harmonic oscillator. The prefactors haven't been checked against measurements, and an error of 0.1 eV in a barrier changes a rate 49-fold at 25 °C and 5.6-fold at 400 °C.", "hopping, in the easiest direction": {"prefactor": "3.5e12, 3.4e12, 3.4e12, 3.4e12 (from vibrations of 4.2, 4.2 and 6.8 THz at the site, and 5.0 and 6.9 THz across the saddle)", "PBEsol": "4.7e7, 4.4e8, 5.8e9, 2.4e10", "r²SCAN+rVV10": "3.0e9, 1.2e10, 6.2e10, 1.5e11", "RPBE": "5.9e8, 3.4e9, 2.4e10, 7.3e10", "fastest_over_slowest": "64, 28, 11, 6.3"}}, "routes_in_PBEsol": {"barrier for hopping, in the easiest direction": "Routes of this height span the whole plane. On the corrected potential one of them has 2 moves, of 1.6 and 1.6 Å, and advances by (-1.4, 2.3) Å."}, "sites_and_saddles_in_PBEsol": {"lowest site": {"place": "an hcp hollow (above an atom of the second layer)", "nearest_neighbours_A": "3 Rh at 2.32", "height_over_the_clean_slab's_outermost_atom_A": 1.63, "most_displaced_atom_of_the_slab": "Rh, by 0.12 Å", "adatom's_Bader_charge_e": 0.31, "adatom's_Hirshfeld_moment_muB": 2.19, "cell's_moment_muB": 3.69, "change_in_the_work_function_eV": -0.38, "atoms_around_the_adatom_A": "Co 0.00 0.00 0.00; Rh 0.00 -1.68 -1.59; Rh 1.46 0.84 -1.59; Rh -1.46 0.84 -1.59; Rh -2.71 -1.57 -1.62; Rh 2.71 -1.57 -1.62; Rh 0.00 3.13 -1.62; Rh 0.00 0.00 -3.73"}, "saddle of the hop": {"energy_over_the_lowest_site_eV": 0.288, "place": "a bridge", "nearest_neighbours_A": "2 Rh at 2.26", "height_over_the_clean_slab's_outermost_atom_A": 1.71, "most_displaced_atom_of_the_slab": "Rh, by 0.14 Å", "adatom's_Bader_charge_e": 0.31, "adatom's_Hirshfeld_moment_muB": 2.21, "cell's_moment_muB": 3.74, "change_in_the_work_function_eV": -0.43, "adatom's_rough_share_of_the_motion_along_the_path": 0.96, "atoms_around_the_adatom_A": "Co 0.00 0.00 0.00; Rh -0.67 1.34 -1.69; Rh 0.82 -1.25 -1.69; Rh -1.92 -1.11 -1.65; Rh 2.10 1.21 -1.66; Rh 0.76 0.44 -3.82; Rh -0.60 -3.50 -1.70; Rh -3.32 1.23 -1.70; Rh 3.49 -1.13 -1.71; Rh 0.77 3.59 -1.71"}, "other site 1": {"energy_over_the_lowest_site_eV": 0.14, "place": "an fcc hollow (above no atom of the second layer)", "nearest_neighbours_A": "3 Rh at 2.32", "height_over_the_clean_slab's_outermost_atom_A": 1.67, "most_displaced_atom_of_the_slab": "Rh, by 0.11 Å", "adatom's_Bader_charge_e": 0.31, "adatom's_Hirshfeld_moment_muB": 2.15, "cell's_moment_muB": 3.75, "change_in_the_work_function_eV": -0.39, "atoms_around_the_adatom_A": "Co 0.00 0.00 0.00; Rh 0.00 1.66 -1.61; Rh -1.44 -0.83 -1.61; Rh 1.44 -0.83 -1.61; Rh 2.72 1.57 -1.66; Rh -2.72 1.57 -1.66; Rh 0.00 -3.14 -1.66; Rh 1.35 0.78 -3.79; Rh -1.35 0.78 -3.79; Rh 0.00 -1.56 -3.79"}}, "clean_surface": {"work_function_eV": {"PBEsol": 5.28, "r²SCAN+rVV10": 5.21, "RPBE": 4.96}, "top_layer's_d_band_centre_from_the_Fermi_level_eV": {"PBEsol": {"Rh": -1.76}}, "largest_Hirshfeld_moment_of_an_atom_muB": {"PBEsol": 0.0, "r²SCAN+rVV10": 0.42, "RPBE": 0.0}}, "free_atom": {"moment_muB": {"PBEsol": 3.0, "r²SCAN+rVV10": 3.0, "RPBE": 3.0}}, "notes_on_the_results": {"doubts": ["For the lowest site, saddle of the hop, other site 1 and clean slab, the program warned in r²SCAN+rVV10 that it couldn't confirm the electronic state as the lowest.", "The clean slab is magnetic in r²SCAN+rVV10 (up to 0.42 μB on an atom), but not in PBEsol and RPBE. That magnetism may be an error of the functional, which its values then carry."]}, "run_times": ["r²SCAN+rVV10 relaxation of a bulk metal in the DFT code (1 atoms): 12 s on 8 vCPUs (AMD EPYC).", "r²SCAN+rVV10 relaxation of a clean slab (80 atoms): 1,689 s on 16 vCPUs (AMD EPYC).", "PBEsol relaxation of a bulk metal in the DFT code (1 atoms): 8 s on 8 vCPUs (AMD EPYC).", "PBEsol relaxation of a clean slab, 2 runs (80 atoms): 50 to 298 s each on 16 vCPUs (AMD EPYC).", "search for sites and paths on the learned potential PET-OMat-S v1.0.0 (81 atoms): 181 s on 8 vCPUs (AMD EPYC).", "PBEsol single points that steer the search in the DFT code, 3 runs (81 atoms): 13 to 17 s each on one H100.", "search for sites and paths on the learned potential PET-OMat-S v1.0.0, corrected to the DFT points so far, 2 runs (81 atoms): 143 to 162 s each on 8 vCPUs (AMD EPYC, Intel Xeon).", "PBEsol points that settle a minimum, and its search for lower states, in the DFT code, 2 runs (81 atoms): 47 to 49 s each on one H100.", "PBEsol points that settle a saddle, and its search for lower states, in the DFT code (81 atoms): 43 s on one H100.", "PBEsol single point of a clean slab, with the search for lower states, in the DFT code (80 atoms): 323 s on 16 vCPUs (AMD EPYC).", "PBEsol states of a free atom in the DFT code (1 atoms): 26 s on 8 vCPUs (AMD EPYC).", "PBEsol single points for the adatom's vibrations in the DFT code, 2 runs (81 atoms): 38 to 48 s each on one H100.", "r²SCAN+rVV10 single point of a clean slab, with the search for lower states, in the DFT code (80 atoms): 945 s on 16 vCPUs (AMD EPYC).", "r²SCAN+rVV10 states of a free atom in the DFT code (1 atoms): 275 s on 8 vCPUs (AMD EPYC).", "r²SCAN+rVV10 points that settle a minimum, and its search for lower states, in the DFT code, 2 runs (81 atoms): 82 to 98 s each on one H100.", "r²SCAN+rVV10 points that settle a saddle, and its search for lower states, in the DFT code (81 atoms): 247 s on one H100.", "RPBE relaxation of a bulk metal in the DFT code (1 atoms): 9 s on 8 vCPUs (AMD EPYC).", "RPBE relaxation of a clean slab, 2 runs (80 atoms): 60 to 336 s each on 16 vCPUs (AMD EPYC).", "RPBE single point of a clean slab, with the search for lower states, in the DFT code (80 atoms): 445 s on 16 vCPUs (AMD EPYC).", "RPBE states of a free atom in the DFT code (1 atoms): 30 s on 8 vCPUs (AMD EPYC).", "RPBE points that settle a minimum, and its search for lower states, in the DFT code, 2 runs (81 atoms): 33 to 35 s each on one H100.", "RPBE points that settle a saddle, and its search for lower states, in the DFT code (81 atoms): 55 s on one H100."]}